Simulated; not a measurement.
{"formula": "Nd3MoO7", "space_group": "P2_12_12_1", "property": "altermagnetism and spin splitting", "method": {"name": "r²SCAN+U (U = 2.7 eV on Mo)", "program": "our DFT code", "known_error": "Its classing of a given order agreed with a second analysis for all 137 antiferromagnets in our tests, and r²SCAN overstated the largest splitting by 40% in the one metal that we set against photoemission (Yang et al., arXiv:2405.12575)."}, "notes": ["These values belong to the calculated collinear order, which may well not be the real one, and another order would have others.", "The class leaves out the moments of the 4f electrons that are held in the core, and so holds only while those have no order of their own.", "The remaining notes are on the crystal's structure and ground state.", "Nd is calculated as trivalent, with its 4f electrons held in the core, so their moment and levels are left out. Its PAW file is pslibrary's, regenerated with an added f projector that was set by agreement with VASP.", "The gap in r²SCAN+U may be too narrow, but a U on Mo or W can also open a gap in a crystal that is really a metal.", "r²SCAN+U can choose the wrong magnetic order, or give one to a crystal that really has none.", "A U can give moments to a compound with one d electron that really has none, as it does the metal SrVO₃, and VO₂, whose ions really pair."], "caution": "Some of these results are doubtful; see the notes after them.", "structure": {"cell": {"a": 7.596, "b": 7.631, "c": 10.868}, "sites": [["Nd", "4a", 0.0047, 0.0414, 0.2838], ["Nd", "4a", 0.0037, 0.5559, 0.7703], ["Nd", "4a", 0.237, 0.2096, 0.0048], ["Mo", "4a", 0.2497, 0.2541, 0.4996], ["O", "4a", 0.001, 0.2876, 0.8676], ["O", "4a", 0.005, 0.6656, 0.9938], ["O", "4a", 0.0153, 0.7555, 0.3673], ["O", "4a", 0.196, 0.3752, 0.3572], ["O", "4a", 0.2157, 0.4392, 0.6229], ["O", "4a", 0.2135, 0.9273, 0.1226], ["O", "4a", 0.2106, 0.9604, 0.8778]], "relaxed_in": "r²SCAN+U (U = 2.7 eV on Mo)", "starting_structure": "a calculated one from the Materials Project"}, "values": {"is_altermagnet_without_4f_moments": true, "largest_spin_moment_within_a_sphere_without_4f_moments_μB": 0.49, "wave_type": "d", "mean_splitting_in_the_top_1_eV_of_filled_states_eV": 0.002, "mean_splitting_in_the_bottom_1_eV_of_empty_states_eV": 0.005, "largest_splitting_in_those_filled_states_eV": 0.007, "is_clearly_below_other_sorts_of_order": false, "best_other_order_less_best_altermagnet_meV_per_magnetic_atom": 0.3}, "ground_state": {"method": "r²SCAN+U", "program": "our DFT code", "energy_above_hull_meV_per_atom": 0, "magnetic_order_without_4f_moments": "antiferromagnetic"}, "notes_on_the_results": {"notes": ["In the calculated order, spins are opposed in all of the Mo–Mo pairs at 3.80 Å. The real crystal's pattern can be another.", "It is an altermagnet, of d-wave type. No translation or inversion takes one spin's atoms to the other's, but a twofold screw rotation does. So the two spins' bands are split, with a sign that changes across two surfaces through Γ. Of the orders that were searched, the best that isn't an altermagnet lies within 0.5 meV per Mo of it, which is too close to rank. That compares the best order of each sort on the structure and k-points of the search's rougher runs, and so leaves out what each gains by relaxing. An order that alternates from cell to cell is no altermagnet. For each of the 7 distinct ways to double the cell, the one that is most like this order was also run, with no atom moved from this order's own relaxed structure. The lowest of those, which alternates across the (010) planes, lies within 0.5 meV per Mo of it, which is too close to rank. The energy that is given for the best other order counts the lowest of the doubled cells too.", "The splittings leave out spin–orbit coupling, and are between each band and the same band of the other spin at its k-point. A mean splitting is over a mesh of 251 k-points that is skewed to keep off the planes where symmetry allows no splitting. The largest splitting found in the top 1 eV of the filled states is 0.007 eV, between −0.04 and −0.03 eV from the valence top, at a point near k = (0.37, 0.04, 0.24). Bands are paired in order of energy, which understates a splitting where they cross. Here k is in the reciprocal axes of the conventional cell."]}, "run_times": {"this_property": ["Our DFT code, r²SCAN+U single point with band energies (44 atoms, 72 k-points, bands at 125 k-points, spin-polarised): 6.0 min on 16 vCPUs (AMD EPYC).", "Our DFT code, r²SCAN+U single point, 8 runs (spin-polarised): from 53 s (44 atoms, 32 k-points) to 2.3 min (88 atoms, 16 k-points) on 16 vCPUs (AMD EPYC), summing to 15 min.", "Together these used 5.5 vCPU-hours."]}}